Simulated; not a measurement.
{"material": "Fm-3m CaF₂(110) on Fm-3m HfN(100)", "what": "A dielectric film's permittivity, and the inverse capacitance of its ideal interface, calculated in r²SCAN+rVV10", "check_against_measurements": "The interface capacitance from this method failed its check against measurements, so it is only an ideal, abrupt interface's and shouldn't be taken for a real device's. On six measured capacitors it did worse than guessing, being about 60 m²/F too low for two of amorphous Al₂O₃, for which sapphire stood in, and from 7 too low to 9 too high for the others. The permittivities were far better than guessing, but also missed the bars that were set beforehand: the static one through a few crystals with soft modes, and the electronic one narrowly.", "cell": {"method": "Both lattices are from r²SCAN+rVV10 in VASP, and the electrode is strained to fit the film. This is the pair's smallest fit, whose faces needn't be those that would grow. The learned potential PET-MAD, with D3's dispersion, relaxed 32 placings and chose the endings and how the two lie. r²SCAN+rVV10 in our DFT code then relaxed the stack to 0.01 eV/Å, within any symmetry that it nearly had, and with the electrode's last 3 Å held where that potential left it. The DFT runs have no spin. It wasn't searched for unstable modes, and nothing tests whether the two would react.", "film": {"bulk_lattice_lengths_A": [5.427, 5.427, 5.427], "atoms": 99, "thickness_between_outer_atoms_A": 19.4, "plane_at_the_interface_before_relaxing": "3 Ca and 6 F"}, "electrode": {"bulk_lattice_lengths_A": [4.514, 4.514, 4.514], "atoms": 60, "thickness_between_outer_atoms_A": 9.2, "plane_at_the_interface_before_relaxing": "6 Hf and 6 N", "strain_in_the_plane": "+4.1% and −1.8%"}, "shortest_distance_across": "2.24 Å, from the electrode's Hf to the film's F"}, "with_frozen_ions": {"method": "r²SCAN+rVV10, with electrons and then holes drawn in by a charged sheet over the film. The ions are frozen.", "program": "our DFT code", "no_value": "The gate changed the filling of the film's own levels by more than our limit, which is 2% of the added carriers, with both electrons and holes. That says nothing of a real stack's leakage, since this functional's gaps are too narrow and the levels may belong to the film's cut faces."}, "bulk_crystal": {"method": "The dielectric response of the film's bulk crystal in r²SCAN+rVV10, along the film's normal, at 0 K and in a fixed cell", "program": "our DFT code", "known_error": "Against measurements, the electronic value was 5% too high on average (41 crystals). The static one was a median of 5% off (43), but up to 60% too high where a mode is soft, and over three times too high in rutile.", "pressure_at_this_lattice_GPa": -0.5, "static_permittivity": 7.05, "electronic_permittivity": 2.2}, "structure": {"about": "As relaxed above. The first 99 atoms are the film's.", "cell_in_the_plane_A": [[3.837, 5.427], [-7.675, 5.427]], "symbols": "Ca F F Ca F F Ca F F Ca F F Ca F F Ca F F Ca F F Ca F F Ca F F Ca F F Ca F F Ca F F Ca F F Ca F F Ca F F Ca F F Ca F F Ca F F Ca F F Ca F F Ca F F Ca F F Ca F F Ca F F Ca F F Ca F F Ca F F Ca F F Ca F F Ca F F Ca F F Ca F F Ca F F Hf N Hf N Hf N Hf N Hf N Hf N Hf N Hf N Hf N Hf N Hf N Hf N Hf N Hf N Hf N Hf N Hf N Hf N Hf N Hf N Hf N Hf N Hf N Hf N Hf N Hf N Hf N Hf N Hf N Hf N", "positions_A": "-3.84 5.43 36.49; -1.92 6.72 36.65; -5.76 4.14 36.65; -1.92 8.14 34.81; -3.84 9.49 34.71; -3.84 6.79 34.71; -3.84 5.43 32.79; -1.92 6.79 32.83; -1.92 9.50 32.83; -1.92 8.14 30.92; -3.84 9.50 30.90; -3.84 6.79 30.90; -3.84 5.43 28.99; -1.92 6.79 28.99; -5.76 4.07 28.99; -1.92 8.14 27.09; -3.84 9.50 27.08; -3.84 6.79 27.08; -3.84 5.43 25.17; -1.92 6.78 25.17; -5.75 4.08 25.17; -1.92 8.14 23.27; -3.83 9.50 23.27; -3.84 6.78 23.27; -3.84 5.42 21.35; -1.93 6.79 21.37; -1.96 9.49 21.33; -2.01 8.10 19.44; -3.90 9.56 19.44; -3.77 6.73 19.44; -4.21 4.76 17.44; -0.40 7.80 17.23; -2.52 9.50 17.32; -7.68 5.43 36.49; -5.76 6.72 36.65; 1.92 4.14 36.65; -5.76 8.14 34.81; 0.00 4.07 34.71; 0.00 1.37 34.71; -7.68 5.43 32.79; -5.76 6.79 32.83; 1.92 4.07 32.83; 1.92 2.72 30.92; 0.00 4.07 30.90; 0.00 1.36 30.90; 0.00 0.00 28.99; -5.76 6.79 28.99; 1.92 4.07 28.99; -5.76 8.14 27.09; 0.00 4.07 27.08; 0.00 1.36 27.08; -7.68 5.43 25.17; -5.76 6.79 25.17; 1.92 4.08 25.17; 1.92 2.72 23.27; -0.01 4.07 23.26; 0.00 1.37 23.24; -7.68 5.44 21.35; -5.72 6.80 21.33; 1.93 4.08 21.37; -5.67 8.19 19.44; 0.04 4.11 19.50; 0.08 1.47 19.50; 0.37 0.68 17.44; -5.16 6.79 17.32; 2.05 6.23 17.46; 0.00 5.43 36.49; 1.92 6.72 36.65; -1.92 4.14 36.65; -1.92 2.72 34.81; -3.84 4.07 34.71; 0.00 6.79 34.71; 0.00 5.43 32.79; -1.92 1.36 32.83; -1.92 4.07 32.83; -1.92 2.72 30.92; -3.84 4.07 30.90; 0.00 6.79 30.90; 0.00 5.43 28.99; 1.92 6.79 28.99; -1.92 4.07 28.99; -1.92 2.72 27.08; -3.84 4.07 27.08; 0.00 6.79 27.08; 0.00 5.43 25.18; 1.92 6.79 25.16; -1.92 4.07 25.16; -1.92 2.72 23.24; -3.84 4.07 23.24; 0.01 6.79 23.26; 0.00 5.43 21.38; -1.91 1.38 21.29; -1.93 4.06 21.29; -1.92 2.72 19.36; -3.92 3.96 19.50; -0.04 6.75 19.50; 0.00 5.43 17.60; 0.40 3.06 17.23; -2.05 4.63 17.46; 0.32 3.17 6.18; 2.56 3.62 6.00; 2.56 3.62 8.34; 0.32 3.17 8.31; 0.32 3.17 10.55; 2.56 3.62 10.58; 2.56 3.62 12.84; 0.31 3.16 12.79; 0.34 3.18 15.00; 2.57 3.64 15.14; -4.80 6.79 6.18; -2.56 7.24 6.00; -2.56 7.24 8.34; -4.80 6.79 8.31; -4.80 6.79 10.55; -2.56 7.24 10.58; -2.56 7.25 12.84; -4.79 6.78 12.79; -4.78 6.87 14.99; -2.57 7.22 15.14; -2.24 4.98 6.18; 0.00 5.43 6.00; 0.00 5.43 8.34; -2.24 4.98 8.31; -2.24 4.98 10.55; 0.00 5.43 10.59; 0.00 5.43 12.86; -2.25 4.97 12.78; -2.19 4.98 14.95; 0.00 5.43 15.21; 2.24 5.88 6.18; 0.64 0.91 6.00; 0.64 0.91 8.34; 2.24 5.88 8.31; 2.23 5.88 10.55; 0.64 0.91 10.59; 0.64 0.91 12.84; 2.25 5.89 12.78; 2.19 5.88 14.95; 0.61 0.88 15.11; -2.88 9.50 6.18; -4.48 4.53 6.00; -4.48 4.53 8.34; -2.88 9.50 8.31; -2.88 9.50 10.55; -4.48 4.53 10.59; -4.48 4.53 12.84; -2.88 9.51 12.79; -2.89 9.42 14.99; -4.45 4.55 15.11; -0.32 7.69 6.18; -1.92 2.72 6.00; -1.92 2.72 8.34; -0.32 7.69 8.31; -0.33 7.69 10.55; -1.92 2.72 10.57; -1.92 2.72 12.80; -0.31 7.70 12.79; -0.34 7.68 15.00; -1.92 2.72 15.03"}, "run_times": ["structure search with the learned potential PET-MAD and D3 (159 atoms): 478 s on 16 vCPUs (AMD EPYC).", "r²SCAN+rVV10 relaxation of the stack in our DFT code (159 atoms): 858 s on 16 vCPUs (AMD EPYC).", "r²SCAN+rVV10 gating of the stack with frozen ions in our DFT code (159 atoms): 889 s on 16 vCPUs (AMD EPYC).", "r²SCAN+rVV10 gating of the stack in our DFT code, with no result: 1,046 s on 16 vCPUs (AMD EPYC).", "r²SCAN+rVV10 dielectric response of the bulk crystal in our DFT code (3 atoms): 15 s on 16 vCPUs (AMD EPYC)."]}